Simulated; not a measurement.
{"formula": "BP", "space_group": "F-43m", "property": "lattice thermal conductivity", "of": {"temperature_K": 300}, "method": {"name": "the phonons' Boltzmann equation with three-phonon, four-phonon and isotope scattering, and wave-like tunnelling between branches, on forces from r²SCAN", "program": "The DFT code, phono3py 4.13 and FourPhonon 1.3, with our own scripts for the force constants", "known_error": "In our test of r²SCAN near 300 K on 44 crystals that are bonded in three dimensions, it lay typically 13% above single crystals' measured values and 50% above polycrystals', and one in ten was off by a factor of 2."}, "notes": ["The conductivity is a mean over directions, for the perfect lattice as it is at 0 K, whether or not that survives to this temperature.", "The force constants were fitted to the forces in 76 randomly displaced supercells, with Born charges found by perturbation theory with r²SCAN.", "The strongest bonds set the cubic forces' share, which says little of a loosely held atom.", "The carriers' medians are weighted by the heat that each mode carries, and that of the free path needn't be the product of the other two. These medians follow whichever modes still carry the heat, so more scattering can raise them.", "Branches are counted from the lowest at each wavevector.", "The phonons' mesh has 9,261 wavevectors, and a listed mode's share of the heat is that of all its equivalent wavevectors together. The modes nearest Γ also stand for the longer waves that the mesh misses, so their shares, and those of the lowest frequencies, depend on the mesh.", "The grains' walls are taken to scatter every phonon.", "Wavevectors q are in the reciprocal axes of the conventional cell.", "The remaining notes are on the crystal's structure and ground state.", "The gap in r²SCAN is typically 20 to 30% too narrow, by our tests."], "structure": {"cell": {"a": 4.537}, "sites": [["B", "4a", 0, 0, 0], ["P", "4c", 0.25, 0.25, 0.25]], "relaxed_in": "r²SCAN", "starting_structure": "a measured one from the Crystallography Open Database"}, "values": {"conductivity_W_per_m_K": 470, "isotopically_pure_conductivity_W_per_m_K": 520, "conductivity_in_100_nm_grains_W_per_m_K": 100, "lattice_thermal_diffusivity_mm2_per_s": 230, "isochoric_heat_capacity_MJ_per_m3_K": 2.07, "heat_carriers": {"median_free_path_nm": 630, "median_speed_km_per_s": 6.6, "median_lifetime_ps": 93, "percent_of_heat_capacity_that_carries_half_the_heat": 2.8}, "frequency_below_which_heat_is_carried_cm-1": {"50%": 184, "90%": 343}, "percent_of_heat_by_frequency_cm-1": {"0 to 50": 4, "50 to 100": 14, "100 to 150": 19, "150 to 200": 20, "200 to 250": 13, "250 to 300": 12, "300 to 350": 9, "350 to 400": 6, "over 400": 3}, "percent_of_heat_by_branch": {"1": 40, "2": 33, "3": 27, "4": 0, "5": 0, "6": 0}, "modes_that_carry_the_most_heat": [{"branch": 1, "at": "q = (2/21, 2/21, 0)", "equivalent_wavevectors": 12, "frequency_cm-1": 67, "speed_km_per_s": 6.6, "lifetime_ps": 1500, "percent_of_heat": 4.6}, {"branch": 3, "at": "q = (2/21, 0, 0)", "equivalent_wavevectors": 6, "frequency_cm-1": 77, "speed_km_per_s": 11, "lifetime_ps": 880, "percent_of_heat": 4.3}, {"branch": 3, "at": "q = (1/7, 1/21, 1/21)", "equivalent_wavevectors": 24, "frequency_cm-1": 132, "speed_km_per_s": 11, "lifetime_ps": 190, "percent_of_heat": 2.9}, {"branch": 1, "at": "q = (1/21, 1/21, 1/21)", "equivalent_wavevectors": 8, "frequency_cm-1": 43, "speed_km_per_s": 7.0, "lifetime_ps": 740, "percent_of_heat": 2.1}, {"branch": 2, "at": "q = (1/21, 1/21, 1/21)", "equivalent_wavevectors": 8, "frequency_cm-1": 43, "speed_km_per_s": 7.0, "lifetime_ps": 740, "percent_of_heat": 2.1}, {"branch": 1, "at": "q = (5/21, 1/7, 1/21)", "equivalent_wavevectors": 48, "frequency_cm-1": 140, "speed_km_per_s": 6.4, "lifetime_ps": 210, "percent_of_heat": 2.0}, {"branch": 3, "at": "q = (2/21, 2/21, 0)", "equivalent_wavevectors": 12, "frequency_cm-1": 115, "speed_km_per_s": 11, "lifetime_ps": 230, "percent_of_heat": 1.9}, {"branch": 1, "at": "q = (1/7, 1/7, 1/21)", "equivalent_wavevectors": 24, "frequency_cm-1": 102, "speed_km_per_s": 6.3, "lifetime_ps": 400, "percent_of_heat": 1.8}], "heat_capacity_weighted_anharmonic_linewidth_percent_of_frequency": 0.15, "cubic_forces_at_classical_thermal_displacements_percent_of_harmonic": 11, "four_phonon_percent_of_heat_carrying_phonons_scattering": 2, "tunnelling_percent_of_conductivity": 0}, "measured": ["The measured thermal conductivity of the lattice is 490 W/(m K), at room temperature, by time-domain thermoreflectance, on a single crystal (Zheng et al., Advanced Functional Materials, 2018).", "Defects scatter too, so a real sample's value tends to lie below a perfect crystal's.", "Measured: thermal conductivity 540 W/(m K).", "Measured: thermal conductivity 500 W/(m K) (cubic, 298 K)."], "ground_state": {"method": "r²SCAN", "program": "dft", "energy_above_hull_meV_per_atom": 0, "magnetic_order": "none"}, "notes_on_the_results": {"notes": ["The conductivity would be 2% higher without four-phonon scattering, and 5% lower in the relaxation-time approximation.", "Our own correction for the longest sound waves, which phono3py's mesh samples poorly, gives 7% of the conductivity.", "A separate calculation of its harmonic spectrum, by frozen waves, found no imaginary mode at its own wavevectors."]}, "run_times": {"this_property": ["Drawing of randomly displaced supercells: 1 s on 4 vCPUs (AMD EPYC).", "r²SCAN single point, 76 runs: from 3 s (22 atoms, 18 k-points) to 19 s (32 atoms, 16 k-points) on 4 vCPUs, summing to 8.3 min.", "r²SCAN single point, 4 runs (30 atoms): from 6 s (42 k-points) to 13 s (60 k-points) on 16 vCPUs (AMD EPYC), summing to 31 s.", "r²SCAN DFPT permittivity and Born charges with their ground state (2 atoms, 7×7×7 k-mesh, 8×8×8 k-mesh for the field's response in a reduced basis): 7 s on 4 vCPUs (Intel Xeon).", "phono3py and FourPhonon, phonon Boltzmann transport with three-phonon scattering and randomly sampled four-phonon processes, after a fit of force constants to given forces (2 atoms, 9,261 three-phonon q-points): 3.9 min on 16 vCPUs (AMD EPYC).", "Together these used 1.7 vCPU-hours."]}}